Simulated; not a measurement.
{"formula": "Li2ZnSnO4", "space_group": "Pc", "property": "relaxed structure and formation energy", "method": {"name": "r²SCAN", "program": "dft", "known_error": "On oxides and halides in our tests, it missed measured formation enthalpies by 0.07 eV per atom and volumes by 1% on average. Its competing phases and elements may have used any of our builds. Put on one zero, their energies agreed within 0.13 meV per atom in nine of ten, but about one magnetic run in fifty ended in another state."}, "notes": ["The values with spin–orbit coupling rest on a further run, with no atom moved. All the others leave it out.", "The hull is built from a list of measured and predicted phases of these elements, in the same method. Most of those were relaxed by a learned potential and then loosely by DFT, which in a few left the potential's cell as it was.", "A label such as Li1 counts that element's sites, in the structure's order.", "The formation energy is relative to bcc Li, hcp Zn, grey Sn and O₂ molecules.", "Our list of phases has no other structure of this formula, so none was compared.", "The gap in r²SCAN is typically 20 to 30% too narrow, by our tests."], "values": {"formation_energy_eV_per_atom": -1.886, "energy_above_hull_meV_per_atom": 69, "cohesive_energy_eV_per_atom": 4.29, "band_gap_eV": 2.55, "gap_is_direct": true, "least_direct_gap_eV": 2.55, "density_g_per_cm3": 4.62, "volume_Å3_per_atom": 11.77, "magnetic_order": "none", "formation_energy_with_spin_orbit_eV_per_atom": -1.883, "band_gap_with_spin_orbit_eV": 2.55, "least_direct_gap_with_spin_orbit_eV": 2.55, "dimensions_of_bonding": 3, "is_polar": true, "nearest_neighbours_Å": {"Li–O": 1.95, "Zn–O": 1.95, "Sn–O": 1.96}, "neighbours": {"Li1 and Li2": "4 O at 1.95 to 2.04 Å [LiO₄ tetrahedron, angles 105 to 115°]", "Zn": "4 O (1 at 1.95, 2 at 1.97 and 1 at 1.98 Å) [ZnO₄ tetrahedron, angles 105 to 113°]", "Sn": "4 O (3 at 1.96 and 1 at 1.98 Å) [SnO₄ tetrahedron]", "O1, O2, O3 and O4": "1 Sn at 1.96 to 1.98 Å, 1 Zn at 1.95 to 1.98 Å and 2 Li at 1.95 to 2.04 Å"}, "shortest_distances_of_other_pairs_Å": {"Li–Zn": 3.14, "Li–Li": 3.16, "Li–Sn": 3.19, "Zn–Sn": 3.2}, "lowest_mixture_of_other_formulas": [{"formula": "Li2SnO3", "space_group": "C2/c", "share_of_atoms": 0.75, "formation_energy_eV_per_atom": -2.061}, {"formula": "ZnO", "space_group": "P6_3mc", "share_of_atoms": 0.25, "formation_energy_eV_per_atom": -1.636, "structure_is_from": "the Materials Project"}], "energy_above_that_mixture_meV_per_atom": 69}, "structure": {"cell": {"a": 5.135, "b": 5.642, "c": 8.283, "beta": 128.31}, "sites": [["Li", "2a", 0, 0.1781, 0], ["Li", "2a", 0.2516, 0.3384, 0.7506], ["Zn", "2a", 0.7503, 0.3425, 0.2493], ["Sn", "2a", 0.4991, 0.1589, 0.5007], ["O", "2a", 0.1115, 0.1675, 0.4977], ["O", "2a", 0.3714, 0.3289, 0.2545], ["O", "2a", 0.6194, 0.1702, 0.0016], ["O", "2a", 0.865, 0.3293, 0.7465]], "relaxed_in": "r²SCAN", "before_relaxation": {"source": "a guess, made by putting other elements into a known structure and scaling its cell", "space_group": "Pc", "cell": {"a": 5.249, "b": 5.637, "c": 8.42, "beta": 128.35}, "sites": [["Li", "2a", 0, 0.1627, 0], ["Li", "2a", 0.2513, 0.3282, 0.7516], ["Zn", "2a", 0.7461, 0.3326, 0.2478], ["Sn", "2a", 0.4949, 0.1697, 0.5003], ["O", "2a", 0.1458, 0.1767, 0.4994], ["O", "2a", 0.3796, 0.3212, 0.2718], ["O", "2a", 0.608, 0.1368, 0.001], ["O", "2a", 0.836, 0.3219, 0.728]]}}, "notes_on_the_results": {"notes": ["DFT reaches this structure both by itself and after a learned potential has taken the relaxation's first steps. No distortion of lower symmetry was looked for, except any that an order of spins or orbitals brings, so the crystal may be unstable against one.", "Through its 4 O, each Li shares corners with 4 Li (Li–O–Li 107 to 112°), 4 Zn and 4 Sn. Through its 4 O, Zn shares corners with 8 Li and 4 Sn. Through its 4 O, Sn shares corners with 8 Li and 4 Zn.", "No moments survive from a start with parallel spins.", "The band gap is direct, at Γ."]}, "run_times": {"relaxation_and_ground_state": ["The learned potential PET-MAD, first guess at the structure, which DFT may not use (16 atoms): 10 s on 4 vCPUs (Intel Xeon).", "r²SCAN single point, 3 runs (16 atoms): from 14 s (36 k-points) to 31 s (48 k-points, spin-polarised) on 4 vCPUs (Intel Xeon), summing to 73 s.", "r²SCAN single point (16 atoms, 200 k-points): 16 s on 16 vCPUs (Intel Xeon).", "r²SCAN relaxation (16 atoms, 48 k-points, 5 steps): 9 s on 16 vCPUs (Intel Xeon).", "r²SCAN relaxation (16 atoms, 36 k-points, 6 steps): 24 s on 4 vCPUs (Intel Xeon).", "r²SCAN single point with band energies (16 atoms, 48 k-points, bands at 86 k-points): 14 s on 16 vCPUs (Intel Xeon).", "r²SCAN single point with band energies (16 atoms, 48 k-points, bands at 5 k-points): 17 s on 4 vCPUs (Intel Xeon).", "r²SCAN+SOC single point with band energies (16 atoms, 36 k-points, bands at 11 k-points): 13 s on 16 vCPUs (Intel Xeon).", "Together these used 22 vCPU-minutes."]}}